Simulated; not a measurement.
{"material": "monolayer MoSSe (S side down) on Rh(111)", "family": "contacts to monolayer semiconductors", "design": {"channel": "S-down-MoSSe", "contact": "Rh", "face": null}, "system": "monolayer MoSSe (S side down) on Rh(111)", "channel": "MoSSe (S side down)", "contact": "Rh", "contact_structure": "fcc", "contact_face": "(111)", "method": "One unstrained sheet on a slab of the contact, relaxed in r²SCAN+rVV10 by our DFT code, with 0.1 eV of Gaussian smearing, from a structure that the learned potential PET-MAD had chosen and relaxed. The free sheet's HSE06 band edges, with spin–orbit shifts from r²SCAN in VASP, are placed by the electrostatic potential at the sheet's innermost atoms. The values are the cells' weighted mean.", "check_against_measurements": {"summary": "Against published spectra of 18 monolayers on clean conductors (such as those of Bruix et al.), hole barriers were 0.20 eV off (root mean square, and 0.64 at worst), and the change from one channel to another 0.13 eV off, while three monolayer transistors' electron barriers (Xing et al. and Liu et al.) were 0.16 to 0.63 eV under the calculated ones. The change from one contact to another is much less sure: in those spectra it was 0.23 eV off, no better than predicting no change (0.20), and in devices, mostly of thicker flakes that were calculated as one sheet, it was 0.34 eV off against 0.42, a gain that rests on one laboratory's series, with only 5 of 14 large calculated changes measured at half their size or more. One more measured contact gave no result, as its relaxation didn't settle. A later comparison, with one spectrum each of MoSSe, WSSe, PtTe₂, phosphorene, arsenene and PbI₂ (such as that of Sakano et al.), was worse: their hole barriers were 0.38 eV off (0.73 for phosphorene), and a change of channel 0.41 eV, against 0.73 for predicting none. Beyond those, only the dichalcogenides of Mo and W, PtSe₂, InSe and GaSe were compared. The other properties, the metallic compounds and most of the other contacts weren't.", "properties": {"electron barrier": {"bar": "missed, with an error of 0.23 eV in a change of contact in spectra, against 0.20 for predicting no change, though it met the bar in devices and, over all the spectra, for a change of channel", "least_change_taken_as_resolved": "0.45 eV"}, "hole barrier": {"bar": "missed, with an error of 0.23 eV in a change of contact in spectra, against 0.20 for predicting no change, though it met the bar in devices and, over all the spectra, for a change of channel", "least_change_taken_as_resolved": "0.45 eV"}}, "failed": {"a barrier's change between two contacts, against spectra": "an error in a change of 0.23 eV, against a bar of 0.40 and 0.20 for predicting no change, though it beat that against devices"}}, "limits": "This is an ideal, clean and static contact to an undoped sheet, unlike a metal that is evaporated straight onto one. The free sheet's edges are moved rigidly, which leaves out the contact's screening of the gap and the mixing of their states. Barriers read from transistors can be far lower. Only pure Fe, Co and Ni have spin, and no charge density wave is looked for, though a contact's free top layer can relax into one. The sheet can shift one thin slab's work function by up to about 0.3 eV.", "notes": ["its edges are moved with the potential at its middle, so once carriers enter a band that lies on one side, the barriers can be off by about 0.3 eV"], "caution": "Some of these results are doubtful; see the notes after them.", "definitions": "The electron barrier is the sheet's conduction edge less the Fermi level, and the hole barrier the Fermi level less its valence edge. The spacing is between the two facing planes of atoms. The work of separation parts the two without letting either relax.", "free_sheet": {"structure": "Janus 2H", "lattice_A": [3.237, 3.237], "ionisation_energy_eV": 6.376, "electron_affinity_eV": 4.429}, "values": {"electron_barrier_eV": 0.74, "hole_barrier_eV": 1.207, "work_function_of_slab_underside_eV": 5.215, "vacuum_level_change_on_adding_sheet_eV": -0.849, "rigid_work_of_separation_J_per_m2": 1.664, "spacing_between_outer_planes_A": 2.164}, "cells": [{"contact_thickness": "4 planes", "contact_strains": [0.0056, 0.0056], "area_A2": 81.65, "weight": 0.5, "values": {"electron_barrier_eV": 0.754, "hole_barrier_eV": 1.193, "work_function_of_slab_underside_eV": 5.189, "vacuum_level_change_on_adding_sheet_eV": -0.806, "rigid_work_of_separation_J_per_m2": 1.681, "spacing_between_outer_planes_A": 2.153}, "largest_force_eV_per_A": 0.019, "structure_from_learned_potential": {"cell_A": [[9.71, 0.0, 0.0], [-4.855, 8.409, 0.0], [0.0, 0.0, 26.006]], "symbols": ["Mo", "S", "Se", "Mo", "S", "Se", "Mo", "S", "Se", "Mo", "S", "Se", "Mo", "S", "Se", "Mo", "S", "Se", "Mo", "S", "Se", "Mo", "S", "Se", "Mo", "S", "Se", "Rh", "Rh", "Rh", "Rh", "Rh", "Rh", "Rh", "Rh", "Rh", "Rh", "Rh", "Rh", "Rh", "Rh", "Rh", "Rh", "Rh", "Rh", "Rh", "Rh", "Rh", "Rh", "Rh", "Rh", "Rh", "Rh", "Rh", "Rh", "Rh", "Rh", "Rh", "Rh", "Rh", "Rh", "Rh", "Rh", "Rh", "Rh", "Rh", "Rh", "Rh", "Rh", "Rh", "Rh", "Rh", "Rh", "Rh", "Rh", "Rh", "Rh", "Rh", "Rh"], "positions_A": [[5.834, 4.379, 17.215], [5.904, 6.264, 15.719], [5.846, 6.22, 18.934], [4.23, 7.158, 17.254], [4.277, 8.994, 15.722], [4.194, 9.029, 18.934], [2.605, 9.991, 17.214], [2.601, 11.858, 15.606], [2.601, 11.858, 18.883], [9.07, 4.387, 17.214], [9.099, 6.332, 15.722], [9.108, 6.242, 18.933], [7.479, 7.2, 17.298], [7.457, 9.056, 15.788], [7.456, 9.054, 19.006], [5.836, 9.961, 17.298], [5.816, 11.794, 15.722], [5.804, 11.866, 18.936], [12.277, 4.386, 17.256], [12.31, 6.253, 15.637], [12.31, 6.252, 18.932], [10.709, 7.213, 17.255], [10.65, 9.108, 15.723], [10.716, 9.079, 18.935], [9.049, 10.005, 17.3], [8.993, 11.84, 15.725], [9.064, 11.893, 18.935], [-0.022, 0.055, 13.514], [2.614, 0.649, 13.533], [0.772, 2.644, 13.514], [-1.148, 4.525, 13.466], [-3.049, 6.466, 13.514], [5.263, 1.245, 13.515], [3.419, 3.229, 13.514], [1.505, 5.184, 13.458], [-0.409, 7.071, 13.514], [7.852, 1.967, 13.465], [5.994, 3.862, 13.465], [4.096, 5.83, 13.457], [2.24, 7.749, 13.457], [3.735, 7.331, 11.306], [-3.361, 7.978, 11.306], [-0.374, 1.509, 11.306], [7.469, 3.45, 11.306], [5.602, 5.39, 11.306], [4.108, 0.216, 11.306], [2.241, 2.156, 11.306], [0.374, 4.097, 11.306], [-1.494, 6.037, 11.306], [6.722, 0.862, 11.306], [4.855, 2.803, 11.306], [2.988, 4.744, 11.306], [1.12, 6.684, 11.306], [2.614, 6.253, 9.143], [5.228, 6.9, 9.143], [8.216, 0.431, 9.143], [6.349, 2.372, 9.143], [4.482, 4.312, 9.143], [-1.867, 7.547, 9.143], [1.12, 1.078, 9.143], [-0.747, 3.019, 9.143], [-2.614, 4.959, 9.143], [0.747, 8.194, 9.143], [3.735, 1.725, 9.143], [1.867, 3.666, 9.143], [0.0, 5.606, 9.143], [1.494, 5.175, 7.0], [4.108, 5.822, 7.0], [2.241, 7.762, 7.0], [5.228, 1.294, 7.0], [3.361, 3.234, 7.0], [-2.988, 6.468, 7.0], [4.855, 8.409, 7.0], [7.843, 1.941, 7.0], [5.975, 3.881, 7.0], [-0.374, 7.115, 7.0], [2.614, 0.647, 7.0], [0.747, 2.587, 7.0], [-1.12, 4.528, 7.0]]}, "structure_after_dft": {"cell_A": [[9.71, 0.0, 0.0], [-4.855, 8.409, 0.0], [0.0, 0.0, 26.006]], "symbols": ["Mo", "S", "Se", "Mo", "S", "Se", "Mo", "S", "Se", "Mo", "S", "Se", "Mo", "S", "Se", "Mo", "S", "Se", "Mo", "S", "Se", "Mo", "S", "Se", "Mo", "S", "Se", "Rh", "Rh", "Rh", "Rh", "Rh", "Rh", "Rh", "Rh", "Rh", "Rh", "Rh", "Rh", "Rh", "Rh", "Rh", "Rh", "Rh", "Rh", "Rh", "Rh", "Rh", "Rh", "Rh", "Rh", "Rh", "Rh", "Rh", "Rh", "Rh", "Rh", "Rh", "Rh", "Rh", "Rh", "Rh", "Rh", "Rh", "Rh", "Rh", "Rh", "Rh", "Rh", "Rh", "Rh", "Rh", "Rh", "Rh", "Rh", "Rh", "Rh", "Rh", "Rh"], "positions_A": [[5.839, 4.378, 17.163], [5.921, 6.267, 15.684], [5.842, 6.213, 18.906], [4.237, 7.159, 17.208], [4.297, 8.993, 15.684], [4.194, 9.028, 18.904], [2.615, 9.995, 17.163], [2.605, 11.861, 15.507], [2.606, 11.862, 18.838], [9.073, 4.394, 17.163], [9.1, 6.353, 15.686], [9.12, 6.245, 18.905], [7.484, 7.203, 17.276], [7.462, 9.058, 15.771], [7.46, 9.058, 18.993], [5.842, 9.966, 17.276], [5.814, 11.787, 15.685], [5.805, 11.882, 18.906], [12.281, 4.391, 17.209], [12.314, 6.257, 15.535], [12.316, 6.256, 18.89], [10.718, 7.218, 17.209], [10.646, 9.123, 15.688], [10.734, 9.081, 18.907], [9.056, 10.007, 17.278], [8.984, 11.831, 15.687], [9.067, 11.904, 18.906], [-0.016, 0.063, 13.511], [2.614, 0.648, 13.548], [0.784, 2.651, 13.51], [-1.15, 4.526, 13.501], [-3.061, 6.469, 13.509], [5.265, 1.23, 13.511], [3.424, 3.216, 13.512], [1.511, 5.189, 13.485], [-0.421, 7.071, 13.511], [7.855, 1.967, 13.502], [5.993, 3.857, 13.501], [4.089, 5.83, 13.484], [2.244, 7.74, 13.483], [3.735, 7.331, 11.312], [-3.361, 7.978, 11.312], [-0.374, 1.509, 11.312], [7.469, 3.45, 11.312], [5.602, 5.39, 11.312], [4.108, 0.216, 11.312], [2.241, 2.156, 11.312], [0.374, 4.097, 11.312], [-1.494, 6.037, 11.312], [6.722, 0.862, 11.312], [4.855, 2.803, 11.312], [2.988, 4.744, 11.312], [1.12, 6.684, 11.312], [2.614, 6.253, 9.171], [5.228, 6.9, 9.171], [8.216, 0.431, 9.171], [6.349, 2.372, 9.171], [4.482, 4.312, 9.171], [-1.867, 7.547, 9.171], [1.12, 1.078, 9.171], [-0.747, 3.019, 9.171], [-2.614, 4.959, 9.171], [0.747, 8.194, 9.171], [3.735, 1.725, 9.171], [1.867, 3.666, 9.171], [0.0, 5.606, 9.171], [1.494, 5.175, 7.029], [4.108, 5.822, 7.029], [2.241, 7.762, 7.029], [5.228, 1.294, 7.029], [3.361, 3.234, 7.029], [-2.988, 6.468, 7.029], [4.855, 8.409, 7.029], [7.843, 1.941, 7.029], [5.975, 3.881, 7.029], [-0.374, 7.115, 7.029], [2.614, 0.647, 7.029], [0.747, 2.587, 7.029], [-1.12, 4.528, 7.029]]}}, {"contact_thickness": "5 planes", "contact_strains": [0.0056, 0.0056], "area_A2": 81.65, "weight": 0.5, "values": {"electron_barrier_eV": 0.727, "hole_barrier_eV": 1.22, "work_function_of_slab_underside_eV": 5.24, "vacuum_level_change_on_adding_sheet_eV": -0.892, "rigid_work_of_separation_J_per_m2": 1.648, "spacing_between_outer_planes_A": 2.174}, "largest_force_eV_per_A": 0.021, "structure_from_learned_potential": {"cell_A": [[9.71, 0.0, 0.0], [-4.855, 8.409, 0.0], [0.0, 0.0, 28.203]], "symbols": ["Mo", "S", "Se", "Mo", "S", "Se", "Mo", "S", "Se", "Mo", "S", "Se", "Mo", "S", "Se", "Mo", "S", "Se", "Mo", "S", "Se", "Mo", "S", "Se", "Mo", "S", "Se", "Rh", "Rh", "Rh", "Rh", "Rh", "Rh", "Rh", "Rh", "Rh", "Rh", "Rh", "Rh", "Rh", "Rh", "Rh", "Rh", "Rh", "Rh", "Rh", "Rh", "Rh", "Rh", "Rh", "Rh", "Rh", "Rh", "Rh", "Rh", "Rh", "Rh", "Rh", "Rh", "Rh", "Rh", "Rh", "Rh", "Rh", "Rh", "Rh", "Rh", "Rh", "Rh", "Rh", "Rh", "Rh", "Rh", "Rh", "Rh", "Rh", "Rh", "Rh", "Rh", "Rh", "Rh", "Rh", "Rh", "Rh", "Rh", "Rh", "Rh", "Rh", "Rh", "Rh", "Rh", "Rh"], "positions_A": [[5.832, 4.381, 19.411], [5.903, 6.266, 17.916], [5.844, 6.222, 21.13], [4.229, 7.159, 19.45], [4.276, 8.995, 17.918], [4.192, 9.03, 21.13], [2.604, 9.993, 19.41], [2.598, 11.86, 17.803], [2.599, 11.86, 21.079], [9.068, 4.389, 19.41], [9.098, 6.335, 17.919], [9.106, 6.244, 21.13], [7.477, 7.202, 19.494], [7.456, 9.057, 17.984], [7.453, 9.056, 21.203], [5.834, 9.962, 19.495], [5.814, 11.795, 17.918], [5.802, 11.867, 21.132], [12.274, 4.387, 19.453], [12.308, 6.256, 17.834], [12.308, 6.254, 21.129], [10.707, 7.215, 19.452], [10.646, 9.111, 17.919], [10.714, 9.082, 21.132], [9.046, 10.006, 19.497], [8.99, 11.841, 17.922], [9.062, 11.896, 21.132], [-0.021, 0.055, 15.71], [2.614, 0.649, 15.731], [0.772, 2.644, 15.71], [-1.148, 4.524, 15.659], [-3.049, 6.466, 15.71], [5.262, 1.244, 15.711], [3.418, 3.228, 15.711], [1.504, 5.183, 15.651], [-0.41, 7.071, 15.71], [7.852, 1.967, 15.658], [5.994, 3.862, 15.659], [4.097, 5.829, 15.65], [2.24, 7.749, 15.65], [3.735, 7.331, 13.51], [-3.361, 7.978, 13.51], [-0.374, 1.509, 13.51], [7.469, 3.45, 13.51], [5.602, 5.39, 13.51], [4.108, 0.216, 13.51], [2.241, 2.156, 13.51], [0.374, 4.097, 13.51], [-1.494, 6.037, 13.51], [6.722, 0.862, 13.51], [4.855, 2.803, 13.51], [2.988, 4.744, 13.51], [1.12, 6.684, 13.51], [2.614, 6.253, 11.317], [5.228, 6.9, 11.317], [8.216, 0.431, 11.317], [6.349, 2.372, 11.317], [4.482, 4.312, 11.317], [-1.867, 7.547, 11.317], [1.12, 1.078, 11.317], [-0.747, 3.019, 11.317], [-2.614, 4.959, 11.317], [0.747, 8.194, 11.317], [3.735, 1.725, 11.317], [1.867, 3.666, 11.317], [0.0, 5.606, 11.317], [1.494, 5.175, 9.14], [4.108, 5.822, 9.14], [2.241, 7.762, 9.14], [5.228, 1.294, 9.14], [3.361, 3.234, 9.14], [-2.988, 6.468, 9.14], [4.855, 8.409, 9.14], [7.843, 1.941, 9.14], [5.975, 3.881, 9.14], [-0.374, 7.115, 9.14], [2.614, 0.647, 9.14], [0.747, 2.587, 9.14], [-1.12, 4.528, 9.14], [0.374, 4.097, 7.0], [2.988, 4.744, 7.0], [1.12, 6.684, 7.0], [4.108, 0.216, 7.0], [2.241, 2.156, 7.0], [5.602, 5.39, 7.0], [3.735, 7.331, 7.0], [6.722, 0.862, 7.0], [4.855, 2.803, 7.0], [-1.494, 6.037, 7.0], [-3.361, 7.978, 7.0], [-0.374, 1.509, 7.0], [7.469, 3.45, 7.0]]}, "structure_after_dft": {"cell_A": [[9.71, 0.0, 0.0], [-4.855, 8.409, 0.0], [0.0, 0.0, 28.203]], "symbols": ["Mo", "S", "Se", "Mo", "S", "Se", "Mo", "S", "Se", "Mo", "S", "Se", "Mo", "S", "Se", "Mo", "S", "Se", "Mo", "S", "Se", "Mo", "S", "Se", "Mo", "S", "Se", "Rh", "Rh", "Rh", "Rh", "Rh", "Rh", "Rh", "Rh", "Rh", "Rh", "Rh", "Rh", "Rh", "Rh", "Rh", "Rh", "Rh", "Rh", "Rh", "Rh", "Rh", "Rh", "Rh", "Rh", "Rh", "Rh", "Rh", "Rh", "Rh", "Rh", "Rh", "Rh", "Rh", "Rh", "Rh", "Rh", "Rh", "Rh", "Rh", "Rh", "Rh", "Rh", "Rh", "Rh", "Rh", "Rh", "Rh", "Rh", "Rh", "Rh", "Rh", "Rh", "Rh", "Rh", "Rh", "Rh", "Rh", "Rh", "Rh", "Rh", "Rh", "Rh", "Rh", "Rh", "Rh"], "positions_A": [[5.84, 4.381, 19.369], [5.922, 6.268, 17.887], [5.844, 6.215, 21.11], [4.236, 7.156, 19.414], [4.293, 8.988, 17.888], [4.192, 9.028, 21.106], [2.61, 9.998, 19.369], [2.603, 11.862, 17.719], [2.604, 11.863, 21.044], [9.071, 4.392, 19.368], [9.105, 6.354, 17.89], [9.119, 6.246, 21.106], [7.483, 7.202, 19.477], [7.46, 9.059, 17.968], [7.458, 9.059, 21.191], [5.839, 9.967, 19.477], [5.811, 11.785, 17.888], [5.802, 11.88, 21.11], [12.276, 4.393, 19.416], [12.312, 6.258, 17.75], [12.314, 6.257, 21.097], [10.718, 7.222, 19.415], [10.642, 9.126, 17.891], [10.73, 9.084, 21.111], [9.054, 10.009, 19.479], [8.979, 11.837, 17.892], [9.064, 11.906, 21.107], [-0.02, 0.069, 15.707], [2.613, 0.648, 15.751], [0.781, 2.652, 15.702], [-1.152, 4.522, 15.669], [-3.061, 6.467, 15.701], [5.266, 1.231, 15.703], [3.43, 3.218, 15.708], [1.51, 5.188, 15.659], [-0.424, 7.064, 15.708], [7.852, 1.971, 15.67], [5.998, 3.857, 15.67], [4.09, 5.829, 15.658], [2.244, 7.741, 15.657], [3.735, 7.331, 13.508], [-3.361, 7.978, 13.508], [-0.374, 1.509, 13.508], [7.469, 3.45, 13.508], [5.602, 5.39, 13.508], [4.108, 0.216, 13.508], [2.241, 2.156, 13.508], [0.374, 4.097, 13.508], [-1.494, 6.037, 13.508], [6.722, 0.862, 13.508], [4.855, 2.803, 13.508], [2.988, 4.744, 13.508], [1.12, 6.684, 13.508], [2.614, 6.253, 11.331], [5.228, 6.9, 11.331], [8.216, 0.431, 11.331], [6.349, 2.372, 11.331], [4.482, 4.312, 11.331], [-1.867, 7.547, 11.331], [1.12, 1.078, 11.331], [-0.747, 3.019, 11.331], [-2.614, 4.959, 11.331], [0.747, 8.194, 11.331], [3.735, 1.725, 11.331], [1.867, 3.666, 11.331], [0.0, 5.606, 11.331], [1.494, 5.175, 9.163], [4.108, 5.822, 9.163], [2.241, 7.762, 9.163], [5.228, 1.294, 9.163], [3.361, 3.234, 9.163], [-2.988, 6.468, 9.163], [4.855, 8.409, 9.163], [7.843, 1.941, 9.163], [5.975, 3.881, 9.163], [-0.374, 7.115, 9.163], [2.614, 0.647, 9.163], [0.747, 2.587, 9.163], [-1.12, 4.528, 9.163], [0.374, 4.097, 7.023], [2.988, 4.744, 7.023], [1.12, 6.684, 7.023], [4.108, 0.216, 7.023], [2.241, 2.156, 7.023], [5.602, 5.39, 7.023], [3.735, 7.331, 7.023], [6.722, 0.862, 7.023], [4.855, 2.803, 7.023], [-1.494, 6.037, 7.023], [-3.361, 7.978, 7.023], [-0.374, 1.509, 7.023], [7.469, 3.45, 7.023]]}}], "notes_on_the_results": {"notes": ["the sheet is polar, so its ionisation energy and affinity are those of the side that faces the contact; on the free sheet's far side the vacuum level differs from that side's by −0.74 eV, in r²SCAN", "the sheet is chemically bound, by over 1 J/m², so mixed states may lie in its gap, and the barriers only say where the free sheet's edges would lie"]}, "run_times": ["starting structure from the learned potential PET-MAD, 2 runs (79 to 92 atoms): 38 to 55 s each on 16 vCPUs (AMD EPYC).", "r²SCAN+rVV10 relaxation in our DFT code, 2 runs (79 to 92 atoms): 381 to 479 s each on 16 vCPUs (AMD EPYC, Intel Xeon).", "r²SCAN+rVV10 single point in our DFT code, 2 runs (79 to 92 atoms): 228 to 268 s each on 60 vCPUs (AMD EPYC).", "r²SCAN+rVV10 single points on the whole and its two parts in our DFT code, 2 runs (79 to 92 atoms): 145 to 231 s each on 16 vCPUs (AMD EPYC)."]}